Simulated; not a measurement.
{"subject": "Diffusion of Pd along the Σ13 (320)[001] symmetric tilt boundary of Cu (fcc)", "series": ["Solutes and the host's own atoms diffusing along the Σ13 (320)[001] symmetric tilt boundary of Cu (fcc), in which the moving element changes", "Diffusion of Pd along grain boundaries of Cu (fcc), in which the boundary changes", "Diffusion of Pd along the Σ13 (320)[001] symmetric tilt boundary of metals, in which the host changes"], "method": "Plane-wave PAW r²SCAN, at a cutoff of 450 eV, with no spin–orbit coupling, zero-point energy, tunnelling or entropy. The periodic cell has 150 sites and one defect, 8.4 Å from its images. Its size is fixed, as are the atoms at its second boundary, 12.6 Å away. The perfect crystal's cell has 108 sites, and meshes that are about as dense. A learned potential proposed the defect's forms and the hops between them, some of several atoms at once, within about 4.5 Å of the boundary. An optimiser of ours then relaxed on r²SCAN's forces the forms that might be lowest, and the forms and saddles of the lowest routes, aiming at 0.03 eV/Å, on 6 k-points and with a Gaussian smearing of 0.25 eV. Those runs had no spin. It passed by those of the host's hops that the potential, corrected by the case's DFT results, put about 0.3 eV or more under their route's top. Hops in which atoms pass from site to site in a ring round the cell were left out. Each relaxed hop was traced from end to end, in steps that move no atom by more than about 1 Å, so a short one may have no points but its ends and its top. No frequencies were calculated. Each energy is a single point on 35 k-points, with a search for lower electronic states, extrapolated from a smearing of 0.15 eV. There the program solves a few k-points and interpolates to the rest, and the search's trials take a coarser mesh. The other methods are such single points on r²SCAN's deciding structures, on 35 k-points, scaled to their own volume of Cu: PBEsol (360 eV, lengths × 0.9964) and RPBE (360 eV, lengths × 1.0269). Lengths, charges and moments are r²SCAN's. A route is a chain of hops that carries Pd on without end, at least partly along the named direction, and its migration barrier is its highest point over that defect's lowest form. A guest and its vacancy or extra atom travel together, within about half the cell's width, so routes on which they part are left out. Each activation energy counts from the lowest state in its own cell, so where the boundary binds the mover it can have a higher one than the crystal and still carry more. An activation energy adds the cost of forming that defect from the lowest state of Pd in the same cell, with the host's atoms taken from or given to the perfect crystal.", "known_errors": "In random cases without a gap, a second search, twice as hard and on another potential, changed the easiest direction's value by 0.03 eV on average (2% of the mean value), and by over 0.1 eV in 4 of 32, and the other direction's by 0.02 eV on average (1% of the mean value), and by over 0.1 eV in 3 of 32. In tests, mostly of metals' grain boundaries, a new search in a cell of about twice the area changed the easiest direction's value by 0.15 eV on average (8% of the mean value), and by over 0.1 eV in 7 of 12, and the other direction's by 0.13 eV on average (6% of the mean value), and by over 0.1 eV in 3 of 11. One ordered boundary or interface at 0 K isn't a real one, which is more disordered and has many routes.", "lab_check": "This sort missed its lab check, of activation energies in metals. Differences between guests in one metal were off by 0.41 eV, or 148% of their measured size. Differences between metals' self-diffusion were off by 0.50 eV, or 54% of their measured size. Most guests' measurements are of the triple product, which includes segregation, and were compared with the route's top over the guest in the perfect crystal. The median of three of our higher-energy boundaries stood for a polycrystal. Each was taken in its easiest direction, though a real polycrystal needs the harder ones too.", "clean_boundary": {"method": "r²SCAN", "crystal": "fcc", "sigma": 13, "disorientation_deg": 22.62, "energy_J_m2": 0.842, "excess_volume_A": 0.23, "work_of_separation_J_m2": 3.01, "roomiest_hole_radius_A": 1.97, "roomiest_hole_radius_in_the_bulk_A": 1.79, "repeat_in_coincidence_cells": 1, "found_by": "A search of 3,648 trials on interatomic potentials, ranked by the learned PET-MAD, varied the grains' slide, the boundary's number of atoms and its repeat, at the crystal's composition. r²SCAN relaxed the lowest candidates, and this is the lowest of those that ended soundly, or the simplest that ties with it. Another form lies within 3% of its energy."}, "doubts": ["Some of these results are doubtful; see the notes after them."], "in_the_perfect_crystal": [{"defect": "Pd on a site", "searched": {"PET-MAD": {"starts": 5, "forms": 1}, "r²SCAN": {"forms": 1}}, "forms": [{"form": "A", "Pd": {"neighbours_A": {"Cu": [2.57, 2.57, 2.57, 2.57, 2.57, 2.57, 2.57, 2.57, 2.57, 2.57, 2.57, 2.58]}, "next_atom_beyond_those_A": 3.57, "Voronoi_volume_A3": 12.0, "from_the_nearest_Cu_site_A": 0.0, "Bader_charge_e": -0.41}, "over_the_lowest_form_eV": {"r²SCAN": 0.0}}], "lowest_form_over_the_lowest_state_of_Pd_here_eV": {"r²SCAN": 0.0, "PBEsol": 0.0, "RPBE": 0.0}}, {"defect": "Pd in place of Cu, with one Cu vacancy", "searched": {"PET-MAD": {"starts": 20, "forms": 6, "paths": 8}, "r²SCAN": {"forms": 6, "paths": 2}}, "forms": [{"form": "A", "Pd": {"neighbours_A": {"Cu": [2.53, 2.53, 2.54, 2.54, 2.56, 2.57, 2.6, 2.6, 2.6, 2.6, 2.62]}, "next_atom_beyond_those_A": 3.48, "Voronoi_volume_A3": 13.0, "from_the_nearest_Cu_site_A": 0.09, "Bader_charge_e": -0.39}, "emptiest_Cu_site_before_it_was_emptied": {"neighbours_A": {"Cu": [2.53, 2.53, 2.53, 2.53, 2.53, 2.53, 2.53, 2.53, 2.53, 2.53, 2.53, 2.53]}, "next_atom_beyond_those_A": 3.58, "Voronoi_volume_A3": 11.4}, "nearest_atom_to_that_site_now_A": 2.44, "Pd_to_that_A": 2.44, "over_the_lowest_form_eV": {"r²SCAN": 0.0}}, {"form": "B", "Pd": {"neighbours_A": {"Cu": [2.57, 2.57, 2.57, 2.57, 2.57, 2.57, 2.57, 2.58, 2.58, 2.58, 2.58, 2.58]}, "next_atom_beyond_those_A": 3.57, "Voronoi_volume_A3": 12.1, "from_the_nearest_Cu_site_A": 0.01, "Bader_charge_e": -0.41}, "emptiest_Cu_site_before_it_was_emptied": {"neighbours_A": {"Cu": [2.53, 2.53, 2.53, 2.53, 2.53, 2.53, 2.53, 2.53, 2.53, 2.53, 2.53, 2.53]}, "next_atom_beyond_those_A": 3.58, "Voronoi_volume_A3": 11.4}, "nearest_atom_to_that_site_now_A": 2.48, "Pd_to_that_A": 6.68, "over_the_lowest_form_eV": {"r²SCAN": 0.02}}, {"form": "C", "Pd": {"neighbours_A": {"Cu": [2.56, 2.56, 2.56, 2.56, 2.57, 2.57, 2.57, 2.57, 2.57, 2.57, 2.57, 2.57]}, "next_atom_beyond_those_A": 3.57, "Voronoi_volume_A3": 12.0, "from_the_nearest_Cu_site_A": 0.01, "Bader_charge_e": -0.43}, "emptiest_Cu_site_before_it_was_emptied": {"neighbours_A": {"Cu": [2.53, 2.53, 2.53, 2.53, 2.53, 2.53, 2.53, 2.53, 2.53, 2.53, 2.53, 2.53]}, "next_atom_beyond_those_A": 3.58, "Voronoi_volume_A3": 11.4}, "nearest_atom_to_that_site_now_A": 2.5, "Pd_to_that_A": 3.57, "over_the_lowest_form_eV": {"r²SCAN": 0.04}}], "lowest_form_over_the_lowest_state_of_Pd_here_eV": {"r²SCAN": 1.12, "PBEsol": 1.23, "RPBE": 0.98}, "main_hops": [{"hop": 1, "between_forms": ["A", "A"], "atoms_that_move_A": [["Pd", 2.36]], "Pd_at_the_top": {"neighbours_A": {"Cu": [2.42, 2.42, 2.42, 2.42, 2.74, 2.74, 2.74, 2.74]}, "next_atom_beyond_those_A": 3.29, "Voronoi_volume_A3": 15.0, "Bader_charge_e": -0.29}, "top_over_its_two_ends_eV": {"r²SCAN": [0.95, 0.95]}, "top_over_the_lowest_form_eV": {"r²SCAN": 0.95}}], "lowest_route_in_any_direction": {"hops_in_a_repeat": 5, "repeat_A": 2.53, "highest_hop": 1, "migration_barrier_eV": {"r²SCAN": 0.95, "PBEsol": 0.98, "RPBE": 0.84}}}, {"defect": "Pd as an interstitial, or on a site beside an interstitial Cu atom", "not_calculated": "The learned potential put this defect's forms, and any routes that it found, over 1 eV above another's."}], "at_the_boundary": [{"defect": "Pd on a site", "searched": {"PET-MAD": {"starts": 26, "forms": 10}, "r²SCAN": {"forms": 1}}, "forms": [{"form": "A", "Pd": {"height_A": 0.0, "neighbours_A": {"Cu": [2.68, 2.68, 2.68, 2.68, 2.68, 2.69, 2.69, 2.69, 2.69, 2.69, 2.72, 2.79, 2.8]}, "next_atom_beyond_those_A": 3.56, "Voronoi_volume_A3": 13.9, "from_the_nearest_Cu_site_A": 0.03, "Bader_charge_e": -0.34}, "over_the_lowest_form_eV": {"r²SCAN": 0.0}}], "lowest_form_over_the_lowest_state_of_Pd_here_eV": {"r²SCAN": 0.0, "PBEsol": 0.0, "RPBE": 0.0}}, {"defect": "Pd in place of Cu, with one Cu vacancy", "searched": {"PET-MAD": {"starts": 207, "forms": 161, "paths": 156}, "r²SCAN": {"forms": 12, "paths": 9, "further_tops_looked_at": 4}}, "forms": [{"form": "A", "Pd": {"height_A": 0.01, "neighbours_A": {"Cu": [2.64, 2.65, 2.66, 2.67, 2.68, 2.69, 2.7, 2.7, 2.7, 2.72, 2.73, 2.77, 2.78]}, "next_atom_beyond_those_A": 3.52, "Voronoi_volume_A3": 13.7, "from_the_nearest_Cu_site_A": 0.05, "Bader_charge_e": -0.35}, "emptiest_Cu_site_before_it_was_emptied": {"height_A": 1.13, "neighbours_A": {"Cu": [2.27, 2.36, 2.41, 2.41, 2.45, 2.45, 2.51, 2.51, 2.53, 2.68]}, "next_atom_beyond_those_A": 3.32, "Voronoi_volume_A3": 11.3}, "nearest_atom_to_that_site_now_A": 1.77, "Pd_to_that_A": 4.48, "over_the_lowest_form_eV": {"r²SCAN": 0.0}}, {"form": "B", "Pd": {"height_A": 1.3, "neighbours_A": {"Cu": [2.49, 2.57, 2.61, 2.63, 2.67, 2.69, 2.7, 2.76, 2.86, 2.87, 2.94, 2.99, 3.0, 3.1]}, "next_atom_beyond_those_A": 3.31, "Voronoi_volume_A3": 14.2, "from_the_nearest_Cu_site_A": 0.58, "Bader_charge_e": -0.32}, "emptiest_Cu_site_before_it_was_emptied": {"height_A": 1.13, "neighbours_A": {"Cu": [2.27, 2.36, 2.41, 2.41, 2.45, 2.45, 2.51, 2.51, 2.53, 2.68]}, "next_atom_beyond_those_A": 3.32, "Voronoi_volume_A3": 11.3}, "nearest_atom_to_that_site_now_A": 1.81, "Pd_to_that_A": 1.97, "over_the_lowest_form_eV": {"r²SCAN": 0.01}}, {"form": "C", "Pd": {"height_A": 1.27, "neighbours_A": {"Cu": [2.52, 2.54, 2.54, 2.56, 2.58, 2.58, 2.58, 2.64, 2.64, 2.68, 2.68]}, "next_atom_beyond_those_A": 3.32, "Voronoi_volume_A3": 13.1, "from_the_nearest_Cu_site_A": 0.02, "Bader_charge_e": -0.4}, "emptiest_Cu_site_before_it_was_emptied": {"height_A": 1.13, "neighbours_A": {"Cu": [2.27, 2.36, 2.41, 2.41, 2.45, 2.45, 2.51, 2.51, 2.53, 2.68]}, "next_atom_beyond_those_A": 3.32, "Voronoi_volume_A3": 11.3}, "nearest_atom_to_that_site_now_A": 1.79, "Pd_to_that_A": 2.51, "over_the_lowest_form_eV": {"r²SCAN": 0.23}}, {"form": "D", "Pd": {"height_A": 1.17, "neighbours_A": {"Cu": [2.36, 2.41, 2.46, 2.49, 2.53, 2.57, 2.58, 2.6, 2.65, 2.7, 2.95]}, "next_atom_beyond_those_A": 3.47, "Voronoi_volume_A3": 12.2, "from_the_nearest_Cu_site_A": 0.2, "Bader_charge_e": -0.45}, "emptiest_Cu_site_before_it_was_emptied": {"height_A": 1.13, "neighbours_A": {"Cu": [2.27, 2.36, 2.41, 2.41, 2.45, 2.45, 2.51, 2.51, 2.53, 2.68]}, "next_atom_beyond_those_A": 3.32, "Voronoi_volume_A3": 11.3}, "nearest_atom_to_that_site_now_A": 1.8, "Pd_to_that_A": 3.52, "over_the_lowest_form_eV": {"r²SCAN": 0.59}}], "lowest_form_over_the_lowest_state_of_Pd_here_eV": {"r²SCAN": 0.27, "PBEsol": 0.25, "RPBE": 0.21}, "main_hops": [{"hop": 1, "between_forms": ["one that isn't listed", "one that isn't listed"], "atoms_that_move_A": [["Cu", 2.1], ["Cu", 1.9]], "Cu_at_the_top": {"height_A": 1.37, "neighbours_A": {"Cu": [2.29, 2.31, 2.43, 2.47, 2.5, 2.52, 2.65], "Pd": [2.4]}, "next_atom_beyond_those_A": 3.06, "Voronoi_volume_A3": 12.6, "Bader_charge_e": 0.02}, "top_over_the_lowest_form_eV": {"r²SCAN": 0.9}}, {"hop": 2, "between_forms": ["B", "D"], "atoms_that_move_A": [["Cu", 1.88], ["Pd", 1.8]], "Pd_at_the_top": {"height_A": 1.2, "neighbours_A": {"Cu": [2.41, 2.42, 2.46, 2.51, 2.54, 2.55, 2.59, 2.68]}, "next_atom_beyond_those_A": 3.09, "Voronoi_volume_A3": 13.7, "Bader_charge_e": -0.38}, "top_over_its_two_ends_eV": {"r²SCAN": [0.91, 0.33]}, "top_over_the_lowest_form_eV": {"r²SCAN": 0.92}}, {"hop": 3, "between_forms": ["C", "D"], "atoms_that_move_A": [["Pd", 2.7], ["Cu", 2.53], ["Cu", 1.97], ["Cu", 0.86]], "Pd_at_the_top": {"height_A": 1.27, "neighbours_A": {"Cu": [2.42, 2.43, 2.43, 2.43, 2.43, 2.45, 2.55, 2.64, 2.68, 2.71, 2.79]}, "next_atom_beyond_those_A": 3.67, "Voronoi_volume_A3": 11.7, "Bader_charge_e": -0.5}, "top_over_its_two_ends_eV": {"r²SCAN": [1.02, 0.66]}, "top_over_the_lowest_form_eV": {"r²SCAN": 1.25}}], "lowest_route_along_[001]": {"hops_in_a_repeat": 8, "repeat_A": {"[001]": 3.58, "[2-30]": 0.0}, "highest_hop": 2, "migration_barrier_eV": {"r²SCAN": 0.92, "PBEsol": 0.99, "RPBE": 0.77}}, "lowest_route_along_[2-30]": {"hops_in_a_repeat": 10, "repeat_A": {"[001]": 1.79, "[2-30]": 6.45}, "highest_hop": 3, "migration_barrier_eV": {"r²SCAN": 1.25, "PBEsol": 1.27, "RPBE": 1.0}}}, {"defect": "Pd as an interstitial, or on a site beside an interstitial Cu atom", "searched": {"PET-MAD": {"starts": 144, "forms": 101, "paths": 757}, "r²SCAN": {"forms": 18, "paths": 8, "further_tops_looked_at": 11}}, "forms": [{"form": "A", "Pd": {"height_A": 0.0, "neighbours_A": {"Cu": [2.68, 2.68, 2.68, 2.68, 2.69, 2.69, 2.69, 2.69, 2.74, 2.74, 2.77, 2.86, 2.86, 3.27, 3.27]}, "next_atom_beyond_those_A": 3.92, "Voronoi_volume_A3": 14.1, "from_the_nearest_Cu_site_A": 0.08, "Bader_charge_e": -0.32}, "Cu_atom_farthest_off_a_site": {"height_A": 0.0, "neighbours_A": {"Cu": [2.24, 2.24, 2.4, 2.4, 2.48, 2.48, 2.48, 2.48, 2.59, 2.77, 2.77]}, "next_atom_beyond_those_A": 3.41, "Voronoi_volume_A3": 10.9, "from_the_nearest_Cu_site_A": 1.75}, "Pd_to_that_A": 5.36, "host_atoms_well_off_their_sites": 1, "over_the_lowest_form_eV": {"r²SCAN": 0.0}}, {"form": "B", "Pd": {"height_A": 0.0, "neighbours_A": {"Cu": [2.47, 2.57, 2.57, 2.63, 2.63, 2.65, 2.71, 2.71, 2.77, 2.77, 2.84, 2.84]}, "next_atom_beyond_those_A": 3.16, "Voronoi_volume_A3": 13.6, "from_the_nearest_Cu_site_A": 0.26, "Bader_charge_e": -0.34}, "Cu_atom_farthest_off_a_site": {"height_A": 0.0, "neighbours_A": {"Cu": [2.24, 2.24, 2.4, 2.4, 2.4, 2.48, 2.48, 2.5], "Pd": [2.47]}, "next_atom_beyond_those_A": 2.93, "Voronoi_volume_A3": 10.8, "from_the_nearest_Cu_site_A": 1.78}, "Pd_to_that_A": 2.47, "host_atoms_well_off_their_sites": 1, "over_the_lowest_form_eV": {"r²SCAN": 0.16}}, {"form": "C", "Pd": {"height_A": 1.15, "neighbours_A": {"Cu": [2.4, 2.47, 2.47, 2.52, 2.55, 2.57, 2.57, 2.6, 2.61, 2.63, 2.68]}, "next_atom_beyond_those_A": 3.21, "Voronoi_volume_A3": 12.2, "from_the_nearest_Cu_site_A": 0.1, "Bader_charge_e": -0.41}, "Cu_atom_farthest_off_a_site": {"height_A": 0.02, "neighbours_A": {"Cu": [2.24, 2.26, 2.37, 2.41, 2.49, 2.49, 2.55, 2.65, 2.7, 2.71], "Pd": [2.55]}, "next_atom_beyond_those_A": 3.46, "Voronoi_volume_A3": 11.0, "from_the_nearest_Cu_site_A": 1.73}, "Pd_to_that_A": 2.55, "host_atoms_well_off_their_sites": 1, "over_the_lowest_form_eV": {"r²SCAN": 0.58}}, {"form": "D", "Pd": {"height_A": 0.0, "neighbours_A": {"Cu": [2.34, 2.34, 2.48, 2.48, 2.57, 2.57, 2.57, 2.57, 2.68, 2.68, 2.69]}, "next_atom_beyond_those_A": 3.48, "Voronoi_volume_A3": 11.8, "from_the_nearest_Cu_site_A": 1.74, "Bader_charge_e": -0.45}, "over_the_lowest_form_eV": {"r²SCAN": 0.8}}, {"form": "E", "Pd": {"height_A": 0.05, "neighbours_A": {"Cu": [2.44, 2.48, 2.55, 2.56, 2.58, 2.58, 2.59, 2.61, 2.61, 2.62]}, "next_atom_beyond_those_A": 3.22, "Voronoi_volume_A3": 13.3, "from_the_nearest_Cu_site_A": 0.12, "Bader_charge_e": -0.4}, "Cu_atom_farthest_off_a_site": {"height_A": 0.24, "neighbours_A": {"Cu": [2.21, 2.25, 2.34, 2.36, 2.42, 2.44, 2.51, 2.54, 2.69]}, "next_atom_beyond_those_A": 3.22, "Voronoi_volume_A3": 11.9, "from_the_nearest_Cu_site_A": 1.77}, "Pd_to_that_A": 3.89, "host_atoms_well_off_their_sites": 2, "over_the_lowest_form_eV": {"r²SCAN": 1.34}}], "lowest_form_over_the_lowest_state_of_Pd_here_eV": {"r²SCAN": 0.25, "PBEsol": 0.25, "RPBE": 0.22}, "main_hops": [{"hop": 1, "between_forms": ["D", "B"], "atoms_that_move_A": [["Cu", 1.91], ["Pd", 1.85]], "Pd_at_the_top": {"height_A": 0.0, "neighbours_A": {"Cu": [2.36, 2.36, 2.38, 2.51, 2.51, 2.57, 2.57, 2.62]}, "next_atom_beyond_those_A": 3.14, "Voronoi_volume_A3": 13.0, "Bader_charge_e": -0.39}, "top_over_its_two_ends_eV": {"r²SCAN": [0.42, 1.05]}, "top_over_the_lowest_form_eV": {"r²SCAN": 1.22}}, {"hop": 2, "between_forms": ["E", "C"], "atoms_that_move_A": [["Cu", 2.6], ["Pd", 2.57], ["Cu", 1.83], ["Cu", 0.86]], "Pd_at_the_top": {"height_A": 0.18, "neighbours_A": {"Cu": [2.37, 2.44, 2.46, 2.55, 2.56, 2.57, 2.59, 2.74, 2.88]}, "next_atom_beyond_those_A": 3.06, "Voronoi_volume_A3": 14.0, "Bader_charge_e": -0.35}, "top_over_its_two_ends_eV": {"r²SCAN": [0.57, 1.33]}, "top_over_the_lowest_form_eV": {"r²SCAN": 1.9}}], "lowest_route_along_[001]": {"hops_in_a_repeat": 3, "repeat_A": {"[001]": 3.58, "[2-30]": 0.0}, "highest_hop": 1, "migration_barrier_eV": {"r²SCAN": 1.22, "PBEsol": 1.27, "RPBE": 1.0}}, "lowest_route_along_[2-30]": {"hops_in_a_repeat": 6, "repeat_A": {"[001]": 1.79, "[2-30]": 6.45}, "highest_hop": 2, "migration_barrier_eV": {"r²SCAN": 1.9, "PBEsol": 1.99, "RPBE": 1.62}}}], "result": {"in the perfect crystal": {"carried_in_r²SCAN_by": "Pd in place of Cu, with one Cu vacancy", "activation_energy_eV": {"r²SCAN": 2.07, "PBEsol": 2.2, "RPBE": 1.82}}, "along [001]": {"carried_in_r²SCAN_by": "Pd in place of Cu, with one Cu vacancy", "activation_energy_eV": {"r²SCAN": 1.19, "PBEsol": 1.24, "RPBE": 0.98}}, "along [2-30]": {"carried_in_r²SCAN_by": "Pd in place of Cu, with one Cu vacancy", "activation_energy_eV": {"r²SCAN": 1.52, "PBEsol": 1.52, "RPBE": 1.21}}, "segregation_energy_eV_negative_if_bound": {"r²SCAN": -0.39, "PBEsol": -0.37, "RPBE": -0.28}, "easiest_top_over_the_lowest_state_in_the_perfect_crystal_eV": {"r²SCAN": 0.8, "PBEsol": 0.87, "RPBE": 0.7}, "easiest_direction_less_the_perfect_crystal_eV": {"r²SCAN": -0.88, "PBEsol": -0.96, "RPBE": -0.84}, "agreement": "The methods agree on the sign. In r²SCAN, PBEsol and RPBE the activation energy is lower along the boundary. They span 0.12 eV, or 12% of the largest.", "with_the_segregation_energy_counted": {"about": "That difference plus the segregation energy is the change in the activation energy of the flux of Pd, while it's dilute and in equilibrium with the perfect crystal. A strongly bound one soon fills its sites, and then gains less.", "easiest_direction_less_the_perfect_crystal_eV": {"r²SCAN": -1.27, "PBEsol": -1.34, "RPBE": -1.12}, "agreement": "The methods agree on the sign. In r²SCAN, PBEsol and RPBE that flux has a lower activation energy along the boundary. They span 0.22 eV, or 16% of the largest."}, "log10_rates": {"about": "The common logarithm of (kT/h) exp(−E/kT), per second, with that activation energy as E. The prefactor is assumed, and entropies and correlation are left out, so it may be off by a few powers of ten.", "at_100_C": {"easiest direction": {"r²SCAN": -3.2, "PBEsol": -3.9, "RPBE": -0.3, "spread": 3.6}, "perfect crystal": {"r²SCAN": -15.1, "PBEsol": -16.8, "RPBE": -11.7, "spread": 5.1}}, "at_400_C": {"easiest direction": {"r²SCAN": 4.2, "PBEsol": 3.9, "RPBE": 5.8, "spread": 1.9}, "perfect crystal": {"r²SCAN": -2.4, "PBEsol": -3.3, "RPBE": -0.5, "spread": 2.8}}}}, "structures": {"of": "Pd in place of Cu, with one Cu vacancy, at the boundary, relaxed in r²SCAN", "cell_A": [[5.3635, 6.4461, 0.0], [-5.3635, 6.4461, 0.0], [0.0, 0.0, 25.2424]], "boundary_at_z_A": 12.62, "symbols": "Cu Cu Cu Cu Cu Cu Cu Cu Cu Cu Cu Cu Cu Cu Cu Cu Cu Cu Cu Cu Cu Cu Cu Cu Cu Cu Cu Cu Cu Cu Cu Cu Cu Cu Cu Cu Cu Cu Cu Cu Cu Cu Cu Cu Cu Cu Cu Cu Cu Cu Cu Cu Cu Cu Cu Cu Cu Cu Cu Cu Cu Cu Cu Cu Cu Cu Cu Cu Cu Cu Cu Cu Cu Cu Cu Cu Cu Cu Cu Cu Cu Cu Cu Cu Cu Cu Cu Cu Cu Cu Cu Cu Cu Cu Cu Cu Cu Cu Cu Cu Cu Cu Cu Cu Cu Cu Cu Cu Cu Cu Cu Cu Cu Cu Cu Cu Cu Cu Cu Cu Cu Cu Cu Cu Cu Cu Cu Cu Cu Cu Cu Cu Cu Cu Cu Cu Cu Cu Cu Cu Cu Cu Cu Cu Cu Cu Cu Cu Pd", "lowest_form_A": [[-0.0, 8.95, 0.0], [1.79, 12.72, 0.0], [-0.0, 11.37, 1.13], [1.79, 7.45, 1.27], [1.79, 9.88, 1.74], [1.79, 9.88, 23.51], [1.79, 7.45, 23.97], [-0.0, 11.37, 24.11], [1.79, 2.5, 0.0], [3.58, 6.27, 0.0], [1.79, 4.93, 1.13], [3.58, 1.01, 1.27], [3.58, 3.43, 1.74], [3.58, 3.43, 23.51], [3.58, 1.01, 23.97], [1.79, 4.93, 24.11], [3.58, 8.95, 0.0], [5.36, 12.72, 0.0], [3.58, 11.37, 1.13], [5.36, 7.45, 1.27], [5.36, 9.88, 1.74], [5.36, 9.88, 23.51], [5.36, 7.45, 23.97], [3.58, 11.37, 24.11], [1.79, 12.39, 2.46], [-0.0, 8.44, 2.72], [-0.01, 10.86, 3.45], [1.78, 6.94, 3.83], [1.78, 9.39, 4.3], [1.78, 11.86, 4.9], [-0.02, 7.91, 5.28], [-0.02, 10.37, 5.88], [-1.79, 6.38, 6.33], [1.76, 8.89, 6.77], [1.77, 11.32, 7.39], [-0.03, 7.38, 7.77], [-0.05, 9.85, 8.4], [-0.01, 12.33, 8.81], [1.76, 8.41, 9.16], [1.7, 10.8, 9.94], [-0.03, 6.87, 10.18], [-0.31, 9.27, 11.22], [-0.03, 11.91, 11.34], [1.75, 7.97, 11.44], [0.02, 6.62, 12.56], [1.76, 8.04, 13.73], [0.02, 12.04, 13.91], [-0.04, 9.56, 14.34], [-0.07, 7.04, 14.98], [1.79, 10.98, 15.34], [1.76, 8.55, 16.03], [0.04, 12.49, 16.41], [-0.02, 10.01, 16.88], [-0.03, 7.52, 17.44], [1.79, 11.46, 17.86], [1.78, 9.0, 18.45], [-1.78, 6.5, 18.91], [-0.01, 10.46, 19.36], [-0.01, 7.99, 19.95], [1.79, 11.93, 20.34], [1.78, 9.45, 20.94], [1.78, 6.99, 21.41], [-0.0, 10.9, 21.79], [-0.0, 8.47, 22.51], [1.79, 12.41, 22.79], [3.57, 5.95, 2.46], [1.79, 1.99, 2.72], [1.79, 4.41, 3.45], [3.58, 0.49, 3.82], [3.57, 2.94, 4.31], [3.57, 5.43, 4.9], [1.8, 1.46, 5.28], [1.8, 3.92, 5.88], [0.0, -0.04, 6.32], [3.57, 2.43, 6.82], [3.57, 4.91, 7.38], [1.81, 0.94, 7.76], [1.83, 3.41, 8.41], [1.79, 5.88, 8.83], [3.57, 1.92, 9.36], [3.57, 4.39, 9.94], [1.81, 0.44, 10.18], [2.14, 2.8, 11.31], [1.83, 5.41, 11.37], [1.8, 0.27, 12.56], [3.62, 4.21, 12.75], [3.62, 1.71, 13.25], [1.79, 5.55, 13.9], [1.86, 3.11, 14.26], [1.87, 0.61, 14.97], [3.58, 4.58, 15.35], [3.58, 2.1, 15.88], [1.76, 6.04, 16.4], [1.81, 3.57, 16.85], [1.82, 1.07, 17.44], [3.58, 5.04, 17.86], [3.58, 2.55, 18.41], [0.02, 0.07, 18.91], [1.8, 4.01, 19.36], [1.8, 1.54, 19.95], [3.58, 5.5, 20.34], [3.58, 3.0, 20.93], [3.58, 0.54, 21.42], [1.79, 4.46, 21.79], [1.79, 2.02, 22.51], [3.58, 5.97, 22.79], [5.36, 12.39, 2.46], [3.58, 8.44, 2.72], [3.58, 10.86, 3.45], [5.37, 6.94, 3.82], [5.37, 9.39, 4.29], [5.37, 11.85, 4.9], [3.57, 7.92, 5.27], [3.57, 10.36, 5.88], [1.77, 6.41, 6.33], [5.38, 8.89, 6.76], [5.38, 11.32, 7.4], [3.57, 7.4, 7.73], [3.57, 9.87, 8.36], [3.58, 12.29, 8.82], [5.38, 8.4, 9.14], [5.45, 10.77, 9.98], [3.58, 6.93, 10.17], [3.57, 9.45, 10.87], [3.58, 11.9, 11.32], [5.41, 8.04, 11.43], [3.59, 6.77, 12.61], [5.37, 10.44, 12.62], [5.4, 8.09, 13.71], [3.58, 11.99, 13.86], [3.58, 9.54, 14.37], [3.59, 7.06, 15.05], [5.38, 10.96, 15.3], [5.4, 8.55, 16.02], [3.58, 12.45, 16.41], [3.58, 9.99, 16.89], [3.58, 7.53, 17.48], [5.37, 11.46, 17.86], [5.38, 8.99, 18.45], [1.78, 6.51, 18.9], [3.58, 10.45, 19.36], [3.58, 7.99, 19.96], [5.37, 11.93, 20.34], [5.37, 9.44, 20.94], [5.37, 6.99, 21.41], [3.58, 10.9, 21.79], [3.58, 8.47, 22.51], [5.36, 12.41, 22.79], [1.77, 10.44, 12.61]], "top_of_the_easiest_route_A": [[0.0, 8.95, 0.0], [1.79, 12.72, 0.0], [0.0, 11.37, 1.13], [1.79, 7.45, 1.27], [1.79, 9.88, 1.74], [1.79, 9.88, 23.51], [1.79, 7.45, 23.97], [0.0, 11.37, 24.11], [1.79, 2.5, 0.0], [3.58, 6.27, 0.0], [1.79, 4.93, 1.13], [3.58, 1.01, 1.27], [3.58, 3.43, 1.74], [3.58, 3.43, 23.51], [3.58, 1.01, 23.97], [1.79, 4.93, 24.11], [3.58, 8.95, 0.0], [5.36, 12.72, 0.0], [3.58, 11.37, 1.13], [5.36, 7.45, 1.27], [5.36, 9.88, 1.74], [5.36, 9.88, 23.51], [5.36, 7.45, 23.97], [3.58, 11.37, 24.11], [1.79, 12.39, 2.46], [-0.0, 8.44, 2.72], [-0.0, 10.85, 3.44], [1.79, 6.93, 3.82], [1.79, 9.38, 4.28], [1.78, 11.85, 4.89], [-0.0, 7.9, 5.26], [-0.01, 10.34, 5.88], [-1.8, 6.38, 6.31], [1.79, 8.88, 6.74], [1.76, 11.31, 7.39], [-0.01, 7.38, 7.72], [-0.01, 9.84, 8.41], [-0.01, 12.31, 8.87], [1.83, 8.35, 9.09], [1.79, 10.8, 9.94], [-0.04, 6.86, 10.13], [0.0, 11.77, 11.39], [1.75, 5.48, 11.35], [-0.03, 6.71, 12.58], [1.9, 10.65, 12.77], [1.83, 8.06, 13.68], [-0.0, 12.03, 13.9], [0.0, 9.57, 14.25], [-0.02, 7.08, 15.01], [1.78, 11.0, 15.35], [1.79, 8.56, 16.02], [0.01, 12.48, 16.43], [-0.01, 10.01, 16.86], [-0.01, 7.53, 17.47], [1.78, 11.47, 17.87], [1.78, 9.0, 18.45], [-1.79, 6.51, 18.92], [-0.0, 10.46, 19.36], [-0.0, 7.99, 19.96], [1.79, 11.94, 20.35], [1.78, 9.45, 20.94], [1.79, 6.99, 21.42], [-0.0, 10.9, 21.79], [0.0, 8.47, 22.52], [1.79, 12.41, 22.79], [3.58, 5.94, 2.46], [1.79, 1.99, 2.72], [1.79, 4.41, 3.44], [3.57, 0.48, 3.82], [3.57, 2.93, 4.29], [3.58, 5.41, 4.9], [1.79, 1.45, 5.26], [1.8, 3.91, 5.87], [0.0, -0.07, 6.31], [3.57, 2.43, 6.77], [3.6, 4.87, 7.39], [1.77, 0.92, 7.73], [1.79, 3.41, 8.37], [1.79, 5.85, 8.8], [3.53, 1.9, 9.17], [3.57, 4.36, 9.97], [1.85, 0.45, 10.19], [1.82, 2.94, 11.04], [4.16, 2.28, 11.39], [1.82, 0.27, 12.59], [3.48, 4.17, 12.74], [3.54, 1.66, 13.57], [1.74, 5.57, 13.91], [1.77, 3.12, 14.36], [1.8, 0.61, 15.03], [3.58, 4.55, 15.33], [3.57, 2.11, 15.97], [1.78, 6.04, 16.42], [1.8, 3.57, 16.89], [1.8, 1.08, 17.48], [3.58, 5.03, 17.86], [3.58, 2.55, 18.44], [0.0, 0.07, 18.92], [1.8, 4.01, 19.37], [1.79, 1.55, 19.97], [3.58, 5.5, 20.35], [3.58, 3.0, 20.94], [3.58, 0.55, 21.42], [1.79, 4.46, 21.8], [1.79, 2.02, 22.52], [3.58, 5.97, 22.79], [5.36, 12.39, 2.46], [3.58, 8.44, 2.72], [3.58, 10.85, 3.44], [5.36, 6.93, 3.82], [5.37, 9.38, 4.29], [5.37, 11.86, 4.89], [3.58, 7.9, 5.26], [3.57, 10.36, 5.87], [1.79, 6.39, 6.32], [5.37, 8.88, 6.76], [5.37, 11.32, 7.37], [3.6, 7.36, 7.72], [3.58, 9.85, 8.35], [3.56, 12.28, 8.79], [5.37, 8.4, 9.18], [5.39, 10.81, 9.93], [3.5, 6.92, 10.19], [3.62, 9.43, 10.94], [3.6, 11.9, 11.35], [5.36, 7.86, 11.44], [3.54, 6.71, 12.59], [5.36, 10.47, 12.64], [5.36, 8.09, 13.7], [3.61, 12.03, 13.92], [3.59, 9.57, 14.39], [3.58, 7.04, 15.05], [5.36, 11.0, 15.36], [5.37, 8.55, 16.04], [3.58, 12.48, 16.43], [3.57, 10.01, 16.9], [3.58, 7.53, 17.49], [5.37, 11.47, 17.88], [5.37, 9.0, 18.46], [1.78, 6.51, 18.92], [3.57, 10.46, 19.38], [3.58, 8.0, 19.97], [5.36, 11.94, 20.35], [5.36, 9.45, 20.95], [5.36, 6.99, 21.42], [3.57, 10.9, 21.8], [3.58, 8.47, 22.52], [5.36, 12.41, 22.79], [1.26, 8.64, 11.42]]}, "notes_on_the_results": {"doubts": ["For Pd in place of Cu, with one Cu vacancy, at the boundary: its highest hop along [2-30] moves 4 atoms at once, by 8.1 Å in all, in a cell only 8.4 Å wide, so its barrier may depend on that width.", "For Pd as an interstitial, or on a site beside an interstitial Cu atom, at the boundary: its highest hop along [2-30] moves 4 atoms at once, by 7.9 Å in all, in a cell only 8.4 Å wide, so its barrier may depend on that width."]}, "run_times": ["search for forms and paths on the learned potential PET-MAD, 24 runs (107 to 151 atoms): 2 to 4,101 s each on 8 vCPUs (AMD EPYC, AMD EPYC 9755, Intel Xeon).", "search for forms and paths on the learned potential PET-MAD, 4 runs (149 to 151 atoms): 34 to 4,622 s each on 16 vCPUs (AMD EPYC, AMD EPYC 9755, Intel Xeon).", "force constants on the learned potential PET-MAD, from which DFT's optimiser starts, 19 runs (149 to 151 atoms): 55 to 180 s each on 8 vCPUs (AMD EPYC, AMD EPYC 9755, Intel Xeon).", "r²SCAN relaxations of forms, paths and saddles in the DFT code, 25 runs (149 to 151 atoms): 10 to 106 s each on one H100.", "r²SCAN single point, with a search for lower electronic states, in the DFT code, 20 runs (107 to 151 atoms): 32 to 62 s each on one H100.", "PBEsol stresses of the perfect crystal, for its lattice, in the DFT code (1 atoms): 4 s on 16 vCPUs (AMD EPYC).", "PBEsol single point, with a search for lower electronic states, in the DFT code, 9 runs (149 to 151 atoms): 23 to 29 s each on one H100.", "RPBE stresses of the perfect crystal, for its lattice, in the DFT code (1 atoms): 5 s on 16 vCPUs (AMD EPYC).", "RPBE single point, with a search for lower electronic states, in the DFT code, 9 runs (149 to 151 atoms): 25 to 29 s each on one H100.", "r²SCAN single point, with a search for lower electronic states, in the DFT code (150 atoms): 49 s on one H200.", "PBEsol single point, with a search for lower electronic states, in the DFT code (150 atoms): 27 s on one H200.", "RPBE single point, with a search for lower electronic states, in the DFT code (150 atoms): 25 s on one H200.", "r²SCAN relaxations of forms, paths and saddles in the DFT code, 8 runs (107 to 108 atoms): 165 to 440 s each on 8 vCPUs (AMD EPYC, AMD EPYC 9755).", "PBEsol single point, with a search for lower electronic states, in the DFT code, 5 runs (107 to 108 atoms): 311 to 649 s each on 8 vCPUs (AMD EPYC, AMD EPYC 9755).", "RPBE single point, with a search for lower electronic states, in the DFT code, 5 runs (107 to 108 atoms): 339 to 712 s each on 8 vCPUs (AMD EPYC, AMD EPYC 9755).", "r²SCAN single point, with a search for lower electronic states, in the DFT code (108 atoms): 371 s on 16 vCPUs (AMD EPYC)."]}